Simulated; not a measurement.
{"film": "amorphous Nb₂O₅", "guest": "Ge", "method": "Plane-wave PAW DFT in our DFT code, at Γ, in fixed periodic cells with one added atom of the guest. Many starts were proposed by a learned potential, and r²SCAN found every structure here, with a cutoff of 330 eV, coarse grids and a held total spin. Energies are single points at those structures, with a free spin and the program's search for lower electronic states, in r²SCAN, r²SCAN+rVV10 and PBEsol at 570 eV, and in HSE06 and DD-PBE0 at 510 eV. (The cutoffs are smooth, and the program's warnings quote their upper ends, 10% higher.) Another method may prefer another site, spin or path than r²SCAN's. DD-PBE0 is PBE0 with 1/ε∞ of exact exchange, here 0.21. A full shell with a wide gap was tested for a magnetic state only in r²SCAN. There is no spin–orbit coupling, and no thermal or zero-point term. A cell's highest filled and lowest empty Kohn–Sham levels are given where they lie at the guest, shifted for its images, which can put them outside the gap.", "cells": "The film is modelled by 6 periodic cells, with no surface, which were chosen from 8 for a low energy and a wide gap. First the learned potential PET-MAD-S 1.6 quenched them from the melt at a median rate of about 60 K/ps, with springs to keep hot anions from pairing. r²SCAN, in an earlier build of our DFT code, then aged each by keeping whichever of over 100 local disturbances lowered it, and r²SCAN+rVV10 relaxed it to zero stress. This record uses 2 of them.", "check_against_measurements": "We found no measured energy of solution or charge level to check these against. Ten ions' bonds in silica, two silicate glasses and As₂Se₃ were a mean of 3.7% from those in X-ray absorption, and mostly too long, which missed our mark of 3%. The measured ions have compensating charges nearby, which these lack, and six are in a glass of another composition.", "known_errors": "Cells scatter by a median 0.14 eV, and in 10 trials another seed's first search moved the stablest energy by a mean of 0.15 eV (each about 6% of a typical one), and at worst by 0.65 eV. In cells four times as large, 9 energies at charge +1 moved by a mean of 0.02 eV (about 1%), 16 at +2 by 0.10 eV (2%), and 10 at higher charges by 0.25 eV (5%), and at worst by 0.53 eV. About a tenth of charged sites have a potential that is centred away from the guest, and can be further off. VASP's r²SCAN, at the same structures, differed from 21 energies of solution by a mean of 0.04 eV (1.5%). A search twice as hard found a site over 0.1 eV lower for 16 of 81 charges, and ended that much higher for 3. Real films have rarer and deeper sites, and other defects, than a few small cells do, and their density may differ.", "film_alone": {"atoms_in_a_cell": {"Nb": 30, "O": 75}, "density_g_per_cm3": 4.68, "r²SCAN_permittivity_at_Γ_as_a_median_of_three_cells": {"static": 28.26, "optical": 4.8}, "gap_at_Γ_eV": {"r²SCAN": 3.12, "r²SCAN+rVV10": 3.12, "PBEsol": 2.72, "HSE06": 4.12, "DD-PBE0": 4.53}}, "definitions": "An energy of solution is that of moving one atom from its own crystal (diamond-type Ge, relaxed in each semilocal method on a dense mesh), or from the vacuum, to the lowest site found in a cell. Any electrons go to or from the middle of that method's gap. A real contact sets another Fermi level, and each eV higher adds the charge × 1 eV, so a negative energy needn't mean that the metal dissolves. A charge is the whole cell's, and needn't be the guest's oxidation state. Its images are corrected by Kumagai and Oba's scheme. Charges from 0 to +4 were tried. A learned potential relaxed over 100 starts in a cell, in its voids and its bonds, and at each charge r²SCAN relaxed the lowest few and some others. In cell 1 r²SCAN also started from low sites found there for Mn, Au and Hf. In cell 2 r²SCAN also started from low sites found there for W, Hf and Mo. The guest replaces no atom, so a slow reaction with the film could end lower. A charge has values only if r²SCAN leaves no loose electron, hole or spin in the film in at least half of the cells, though the film's own bonds may take up or give a pair of electrons. A level under 0 or over the gap lies in a band. Two of the film's atoms count as bonded up to 0.33 Å over their covalent radii's sum, unless both are Si, Ge, B or P and they share two or more N, O or C neighbours. A bond is listed as broken or made only if their distance also changes by over 0.5 Å, and a metal's contacts with metals, Si or Ge aren't listed.", "references'_moments_μB": {"the_free_atom": 2.0}, "methods_agree_on": {"the_stablest_charge": true, "the_sign_from_its_crystal": true, "the_sign_from_the_free_atom": true}, "charges_with_no_value": {"+1": "In r²SCAN an electron lies in the film, away from the guest, in most or all of the cells.", "+3": "In r²SCAN an electron lies in the film, away from the guest, in most or all of the cells."}, "doubts": ["Some of these results are doubtful; see the notes after them."], "notes_on_the_results": {"doubts": ["At charge 0 in cell 1, in r²SCAN, r²SCAN+rVV10, PBEsol, HSE06 and DD-PBE0, an electron lies in the film, away from the guest.", "At charge 0 in cell 1, the program questions the state or energy in HSE06 and DD-PBE0 (gap_may_close).", "At charge 0 in cell 2, the film ends 0.31 eV lower in r²SCAN once the guest is taken out again, and that gain isn't counted.", "At charge +4 in cell 2, the film ends 0.15 eV lower in r²SCAN once the guest is taken out again, and that gain isn't counted."]}, "run_times": ["the guest's starting places, by geometry alone, 2 runs: 7 to 8 s each on 4 vCPUs (AMD EPYC 9755).", "relaxations with a learned potential, and not DFT, 20 runs (106 atoms): 6 to 20 s each on one shared H100.", "relaxations at each charge, in r²SCAN at the searches' cutoff, in our DFT code, 2 runs (106 atoms): 72 to 114 s each on one H100.", "relaxations at each charge, in r²SCAN at the searches' cutoff, in our DFT code, 8 runs (106 atoms): 217 to 1,686 s each on 4 vCPUs (AMD EPYC 9755).", "relaxations of the film with the guest taken out, in r²SCAN at the searches' cutoff, in our DFT code, 4 runs (105 atoms): 188 to 435 s each on 4 vCPUs (AMD EPYC 9755).", "single points in r²SCAN, then r²SCAN+rVV10, then PBEsol, with the search for lower states, in our DFT code, 8 runs (105 to 106 atoms): 90 to 576 s each on 8 vCPUs (AMD EPYC, AMD EPYC 9755, Intel Xeon).", "single points in HSE06, then DD-PBE0, with the search for lower states, in our DFT code, 2 runs (105 atoms): 14 to 19 s each on one H200.", "single points in r²SCAN, with the search for lower states, in our DFT code, 3 runs (105 atoms): 79 to 319 s each on 8 vCPUs (AMD EPYC 9755).", "single points in HSE06, then DD-PBE0, with the search for lower states, in our DFT code, 6 runs (106 atoms): 15 to 42 s each on one H100.", "the free atom in r²SCAN, in our DFT code (1 atoms): 193 s on 8 vCPUs (AMD EPYC).", "the free atom in r²SCAN+rVV10, in our DFT code (1 atoms): 156 s on 8 vCPUs (AMD EPYC).", "the free atom in PBEsol, in our DFT code (1 atoms): 48 s on 8 vCPUs (AMD EPYC).", "the free atom in HSE06, in our DFT code (1 atoms): 116 s on 8 vCPUs (AMD EPYC).", "the free atom in DD-PBE0, in our DFT code (1 atoms): 141 s on 8 vCPUs (AMD EPYC 9755).", "the guest's own crystal, relaxed in r²SCAN, in our DFT code (2 atoms): 9 s on 8 vCPUs (AMD EPYC).", "the guest's own crystal, relaxed in r²SCAN+rVV10, in our DFT code (2 atoms): 16 s on 8 vCPUs (AMD EPYC).", "the guest's own crystal, relaxed in PBEsol, in our DFT code (2 atoms): 8 s on 8 vCPUs (AMD EPYC)."]}